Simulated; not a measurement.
{"formula": "Y2ScAs2", "space_group": "P4/mbm", "property": "electric field gradients and quadrupole couplings", "method": {"name": "r²SCAN", "program": "dft", "known_error": "In our tests on 74 crystals, none a known magnet or with a U, 83 quadrupole couplings lay typically 10% from the measured ones, but small ones can be far off, and in four salts with nearly degenerate d orbitals Fe's Mössbauer splittings were mostly 1.6 to 3 times too large."}, "notes": ["The gradients are for atoms at rest. Vzz is the tensor's principal value of largest size. A coupling is the size of eQVzz/h, for the isotope's tabulated quadrupole moment Q (Stone, IAEA, INDC(NDS)-0833, 2021).", "The gradients are those of the magnetic state, whose order, uneven filling of the orbitals or slight distortion can give a site a gradient or an asymmetry that the structure's symmetry forbids. Where it makes a site's atoms differ, the largest is given. An NQR line leaves out the hyperfine field of that order, which would split it."], "caution": "Some of these results are doubtful; see the notes after them.", "structure": {"cell": {"a": 7.55, "c": 3.993}, "sites": [["Y", "4g", 0.1557, 0.6557, 0], ["Sc", "2b", 0, 0, 0.5], ["As", "4h", 0.3463, 0.8463, 0.5]], "relaxed_in": "r²SCAN", "starting_structure": "a calculated one from the Alexandria database"}, "values": {"sites": {"Y": {"Vzz_1e21_V_per_m2": -1.69, "asymmetry": 0.56}, "Sc": {"Vzz_1e21_V_per_m2": -1.94, "asymmetry": 0.0, "isotope": "45Sc", "quadrupole_coupling_size_MHz": 10.3, "highest_NQR_line_MHz": 2.21}, "As": {"Vzz_1e21_V_per_m2": 1.26, "asymmetry": 0.9, "Vzz_axis": "at right angles to c", "isotope": "75As", "quadrupole_coupling_size_MHz": 9.45, "highest_NQR_line_MHz": 5.32}}}, "ground_state": {"method": "r²SCAN", "program": "dft", "energy_above_hull_meV_per_atom": 82, "magnetic_order": "ferromagnetic"}, "notes_on_the_results": {"notes": ["By Löwdin's projections, As's p orbital along the axis of Vzz holds 1.36 electrons, and the two across it 1.33 each on average. These counts move charge from anions to cations, so they compare only between sites with like neighbours, and to about 0.03 electron. In our tests an imbalance of under 0.2 electron followed the gradient poorly.", "At Y and Sc, a coarser mesh of k-points may change the gradient by up to a quarter, or by 0.04 × 10²¹ V/m² where it is small.", "Where the asymmetry is near 1, Vzz's sign and axis say little.", "The remaining notes are on the crystal's structure and ground state.", "DFT often gives a metal weak moments that the real one lacks, so this one's may not be real."]}, "run_times": {"this_property": ["r²SCAN single point with electric field gradients, 2 runs (10 atoms, spin-polarised): 47 s (792 k-points) and 79 s (1,782 k-points) on 16 vCPUs (Intel Xeon).", "r²SCAN single point (10 atoms, 400 k-points, spin-polarised): 50 s on 16 vCPUs (Intel Xeon).", "Together these used 47 vCPU-minutes."]}}